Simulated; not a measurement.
{"fragment": "Ti(CH3CH(CH3)O)4", "formula": "TiC12H28O4", "covered_by": "H*, 24 in the cell, or 13.2 a nm²", "face": "C54-TiSi₂(111)", "about": "Part of a network of reactions for the thermal atomic layer deposition of TiSi2 on itself. The slab was cut from the crystal at rev-vdW-DF2's lattice (a = 4.805, b = 8.267, c = 8.541 Å), and is 6.9 Å thick, with its lowest 42% of atoms held and Si outermost. In rev-vdW-DF2 it had the lowest surface energy of 26 endings of 9 low-index faces that aren't polar, each in its smallest cell, at chemical potentials midway between those of the film's equilibria with its two neighbouring solids. In rev-vdW-DF2's tests of this slab with Cl, CO and an adatom, a finer k-mesh than the energies' moved an energy of adsorption by up to 0.01 eV (1.1%), a wider cell (where the site was the same) by 0.006 eV (0.5%), and more held layers by 0.04 eV (3.5%), where the percentages are of those energies' mean size. The film is taken to be this form of the crystal, though it may grow in another, or be amorphous.", "method": "Plane-wave PAW DFT in our DFT code. rev-vdW-DF2 made the structures and vibrations, from starts that learned potentials proposed, and r²SCAN+rVV10, optB88-vdW and RPBE are single points on those structures. optB88-vdW is close kin to rev-vdW-DF2, so their agreement shows little. RPBE has no dispersion, so it binds large fragments too weakly, to the slab and to each other. A star marks what is adsorbed. Energies are electronic, with no zero-point energy unless they say so. PET-MAD ran with D3 dispersion. The slab is Ti32Si64, with its lowest 40 atoms held, in a cell of 1.82 nm² by 27.5 Å, with a dipole correction. Its k-mesh is 2×2 shifted for structures and 2×2 shifted for energies, which are extrapolated from a Gaussian smearing of 0.2 eV. Each energy had a search for lower electronic states. rev-vdW-DF2's also tested for a magnet, and the other methods have spin only where it found one. In a bond or a structure the slab's atoms are marked (s) and the layer's (l), and z is from the slab's highest atom under the layer alone. Atoms count as bonded within 1.22 times the sum of their covalent radii plus 0.1 Å, and hollows of different stacking aren't told apart. Wavenumbers are with the slab held still, so by the reduced mass the stretch of a bond to one of its atoms is too low, by up to about half where that atom is much the lighter. The layer is held still too, so the stretch of a heavy atom's bond to one of its light atoms can be several times too low. The layer's copies are spectators, and whatever the equation names is added to them. Every structure has that same count, which stay whole on the slab but are arranged anew, and its energy is taken against the layer alone, as its own search arranged it, which needn't be the lowest way. What is added can squeeze the spectators into the rest of a small cell, which can cost more than on a wide face at this coverage. Only a metal atom that is added, bare or in a complex, may bond to spectators, and not if one of its ligands is their like. Any other bond to one counts as another species, and so as another step. Whether such a layer would form, or last at a process's temperature, isn't tested here.", "the_layer_alone_in_rev-vdW-DF2": {"copies_by_their_bonds": {"H to 1 Si and 1 Ti": 18, "H to 1 Si": 5, "H to 1 Si and 2 Ti": 1}, "it_rebuilds_the_face": "It moves atoms of the slab by up to about 1.4 Å."}, "known_errors": ["Against 9 binding energies of H, O and small molecules on Ru, Rh and Ir, derived from measurements, the mean absolute error was 0.33 eV (29% of the mean size) in rev-vdW-DF2, 0.49 (43%) in r²SCAN+rVV10, 0.33 (29%) in optB88-vdW and 0.29 (25%) in RPBE. In rev-vdW-DF2, all of them were too strong. RPBE's error is mostly that of NH₃ and two alkanes, which it binds too weakly or not at all. In rev-vdW-DF2, 7 differences between them of over 0.2 eV (0.61 on average) were 25% off, and 100% had the right sign. So rev-vdW-DF2 missed our pass mark (0.2 eV and 25%, with differences under 50% off and 85% right in sign). Trends between faces are barely tested. No measured case had a halogen, a precursor or a large ligand, or was on Mo or a compound.", "In all 26 whole reactions that were checked against tabulated enthalpies (of metal halides, carbonyls and RuO₄), all four methods put the way from the gaseous precursor to the film too far uphill, by a mean 1.6 to 1.9 eV a molecule (47% to 57% of the mean size). Their spread doesn't show this error, and how it's shared among the steps is unknown.", "That check is of clean faces. Among spectators only two values were checked, water's binding among O on Ru and CO's barrier to burning among O on Rh (with 0.44 of a layer, against the measured 0.5), and the mean absolute error was 0.18 eV (20% of the mean size) in rev-vdW-DF2, 0.33 (37%) in r²SCAN+rVV10, 0.18 (21%) in optB88-vdW and 0.27 (30%) in RPBE. These are too few for a pass.", "A lower arrangement may exist. A fragment that is no step's reactant has seldom had such a start.", "Of 161 random states and tops on covered faces, a search twice as long from another seed found one lower by over 0.1 eV for 29 (18%), by 1.12 eV at most, and only a higher one for 25. It found one for 1 of the 2 that had none.", "In 14 random cases with no spin in the narrower cells, VASP's r²SCAN+rVV10 gave the saddles' heights over their two ends within 0.008 eV of this program's on average (1.0% of their mean size), and 0.04 eV at worst."], "search": "The learned potential PET-MAD relaxed 112 starts, and then 144 changes to the lowest. The starts brought the free molecule down onto the layer or into a hole in it, or took its poses from the clean face, so a lower form may lie behind a barrier. One more had DFT's state on the clean face, held while the spectators settled. Some were set aside, as it broke up (2 starts); one of the slab's atoms left its site (1 start). Another learned potential relaxed the lowest again. DFT relaxed 8 of the proposed structures. The given state is from one that was taken from the path of a step.", "reaction": "Ti(CH3CH(CH3)O)4(g) → Ti(CH3CH(CH3)O)4*", "its_energy_eV": {"covered": {"rev-vdW-DF2": -1.96, "r²SCAN+rVV10": -1.86, "optB88-vdW": -2.2, "RPBE": 0.64, "range": "2.84 eV, 171% of their mean size (0.34 eV without RPBE)", "signs": "differ, but only by RPBE's"}, "clean": {"rev-vdW-DF2": -1.92, "r²SCAN+rVV10": -2.08, "optB88-vdW": -2.16, "RPBE": 0.31}}, "rise_from_the_clean_face_eV": {"rev-vdW-DF2": -0.04, "r²SCAN+rVV10": 0.22, "optB88-vdW": -0.04, "RPBE": 0.33, "range": "0.37 eV, 235% of their mean size (0.26 eV without RPBE)", "signs": "differ"}, "entrance": "PET-MAD pressed the molecule through the layer onto the slab and lifted it off in several ways, and DFT relaxed only the highest point of the lowest one or two, with the height of its centre held and springs that keep its bonds from stretching far, which can raise it. A point whose layer then moved by over 0.8 Å is passed over, so the easiest way in may be lower. It lay 3.3 Å from the slab, and at -0.54 eV against the free molecule in rev-vdW-DF2. So no clear barrier over the gas was seen, but the potential may hide one further in.", "in_rev-vdW-DF2": {"bonded": "Ti to 2 Si and 1 Ti; O to 1 Si (×2); Ti to a spectator's H (×2)", "bonded_on_the_clean_face": "Ti to 2 Si and 1 Ti; O to 1 Si (×2)", "bonds_to_the_slab_Å": {"Ti1–Si(s)": [2.98, 3.12], "Ti1–Ti(s)": [2.99], "O12–Si(s)": [1.75], "O23–Si(s)": [1.76]}, "own_bonds_Å": {"C2–C6": 1.52, "C6–C8": 1.52, "Ti1–O12": 2.17, "C6–O12": 1.48, "C13–C17": 1.52, "C17–C19": 1.52, "Ti1–O23": 2.19, "C17–O23": 1.47, "C24–C28": 1.52, "C28–C30": 1.52, "Ti1–O34": 1.79, "C28–O34": 1.43, "C35–C39": 1.53, "C39–C41": 1.52, "Ti1–O45": 1.8, "C39–O45": 1.42}, "bader_charge_e": -0.58, "bader_charges_e": {"Ti1": 2.01, "C2": 0.03, "C6": 0.42, "C8": 0.02, "O12": -1.31, "C13": 0.02, "C17": 0.44, "C19": 0.03, "O23": -1.32, "C24": 0.03, "C28": 0.5, "C30": 0.02, "O34": -1.07, "C35": 0.03, "C39": 0.53, "C41": 0.02, "O45": -1.08}, "work_function_eV": {"the_layer_alone": 4.49, "with_it": 3.61}, "to_the_nearest_spectators_Å": ["Ti1–H(l) 1.96", "Ti1–H(l) 2.04", "H9–H(l) 2.20"], "structure_Å": "Ti1 0.00 0.00 1.73; C2 2.71 0.34 3.89; H3 1.90 1.08 3.93; H4 2.34 -0.60 4.31; H5 3.54 0.69 4.53; C6 3.25 0.15 2.49; H7 3.81 1.06 2.17; C8 4.15 -1.06 2.40; H9 4.55 -1.21 1.39; H10 5.01 -0.94 3.09; H11 3.61 -1.97 2.69; O12 2.15 0.02 1.50; C13 -3.40 -2.12 2.86; H14 -4.33 -2.25 3.42; H15 -3.44 -2.78 1.98; H16 -2.56 -2.43 3.50; C17 -3.25 -0.67 2.44; H18 -4.14 -0.36 1.87; C19 -3.05 0.28 3.61; H20 -2.97 1.31 3.26; H21 -3.91 0.21 4.29; H22 -2.13 0.03 4.17; O23 -2.12 -0.52 1.51; C24 -0.70 3.55 3.77; H25 -1.76 3.28 3.68; H26 -0.32 3.12 4.71; H27 -0.63 4.65 3.83; C28 0.09 3.04 2.58; H29 -0.33 3.46 1.65; C30 1.56 3.46 2.64; H31 2.03 3.17 3.59; H32 1.61 4.56 2.56; H33 2.13 3.04 1.80; O34 -0.04 1.62 2.50; C35 0.14 -2.45 5.05; H36 0.53 -3.33 5.60; H37 -0.95 -2.45 5.13; H38 0.53 -1.54 5.54; C39 0.57 -2.52 3.59; H40 1.68 -2.54 3.54; C41 0.05 -3.76 2.87; H42 -1.05 -3.82 2.93; H43 0.34 -3.73 1.81; H44 0.47 -4.67 3.32; O45 0.16 -1.34 2.92; Ti(s) -0.02 -0.02 -1.25; Si(s) -2.36 -0.54 -0.22; Si(s) 2.23 0.52 -0.17; H(l) 0.26 -1.16 0.18; H(l) -0.98 0.68 0.08; H(l) 4.93 0.44 -0.01"}, "doubts": ["Some of these results are doubtful; see the notes after them."], "notes_on_the_results": {"doubts": ["Ti(CH3CH(CH3)O)4*, with the layer, moves an atom of the slab by about 1.39 Å, so it doesn't simply lie on the face as that was cut."]}, "run_times": ["a search for a fragment's layers with the learned potential PET-MAD (139 atoms): 2,913 s on 16 vCPUs (AMD EPYC).", "anneals by molecular dynamics, and relaxations with a learned potential, and not DFT (120 atoms): 164 s on one shared H100.", "relaxations with a learned potential, and not DFT, 2 runs (120 to 165 atoms): 1 to 2 s each on one shared H100.", "rev-vdW-DF2 relaxation of a slab in our DFT code, 13 runs (120 to 165 atoms): 75 to 1,220 s each on 16 vCPUs (AMD EPYC, Intel Xeon).", "rev-vdW-DF2 single point on a slab in our DFT code, with a search for lower electronic states, 7 runs (120 to 165 atoms): 47 to 1,145 s each on 16 vCPUs (AMD EPYC, Intel Xeon).", "a search for a fragment's poses with the learned potential PET-MAD (141 atoms): 2,427 s on 16 vCPUs (Intel Xeon).", "a search for a fragment's poses among spectators with the learned potential PET-MAD (165 atoms): 3,457 s on 16 vCPUs (AMD EPYC).", "a search for spectators' places around a held fragment with the learned potential PET-MAD (165 atoms): 448 s on 16 vCPUs (AMD EPYC).", "r²SCAN+rVV10 single point on a slab in our DFT code, with a search for lower electronic states, 4 runs (120 to 165 atoms): 116 to 290 s each on 16 vCPUs (AMD EPYC, Intel Xeon).", "optB88-vdW single point on a slab in our DFT code, with a search for lower electronic states, 4 runs (120 to 165 atoms): 56 to 81 s each on 16 vCPUs (AMD EPYC, Intel Xeon).", "RPBE single point on a slab in our DFT code, with a search for lower electronic states, 4 runs (120 to 165 atoms): 33 to 125 s each on 16 vCPUs (AMD EPYC, Intel Xeon).", "rev-vdW-DF2 force constants of an adsorbate by finite differences in our DFT code, 8 runs (165 atoms): 1,145 to 3,987 s each on 16 vCPUs (AMD EPYC, Intel Xeon).", "rev-vdW-DF2 relaxation with a molecule's height held in our DFT code, with the learned potential PET-MAD choosing the steps, 2 runs (165 atoms): 990 to 1,054 s each on 16 vCPUs (Intel Xeon)."]}